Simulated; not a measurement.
{"formula": "Cs3Hg2CdF9", "space_group": "P-3m1", "property": "spin–orbit splittings at the band edges", "method": {"name": "r²SCAN with spin–orbit coupling", "program": "dft", "known_error": "In our tests on 11 semiconductors with no atom heavier than tellurium, r²SCAN's split-off energies were typically 5% under the measured ones (in Carrier and Wei, arXiv:cond-mat/0403409), while its gaps are usually too narrow, and its spin splittings have had only one test against measurement (Sakano et al., arXiv:1205.3005)."}, "notes": ["The bands, and so the gap, were made self-consistent with spin–orbit coupling, with no atom moved.", "The crystal has an inversion, which with time reversal keeps every level twofold, so no band's spins are split.", "The remaining notes are on the crystal's structure and ground state.", "The gap of a halide in r²SCAN is typically 25 to 35% too narrow, by our tests."], "values": {"r²SCAN_gap_without_the_coupling_eV": 1.96, "r²SCAN_gap_with_the_coupling_eV": 1.87, "valence_top_at": "A", "conduction_bottom_at": "Γ", "valence_spin_splitting_meV": 0, "valence_spin_splitting_coefficient_α_eV_Å": 0, "conduction_spin_splitting_meV": 0, "conduction_spin_splitting_coefficient_α_eV_Å": 0}, "structure": {"cell": {"a": 6.432, "c": 7.88}, "sites": [["Cs", "1a", 0, 0, 0], ["Cs", "2d", "1/3", "2/3", 0.331], ["Hg", "2d", "1/3", "2/3", 0.828], ["Cd", "1b", 0, 0, 0.5], ["F", "3e", 0.5, 0, 0], ["F", "6i", 0.1634, 0.8366, 0.6624]], "relaxed_in": "r²SCAN", "starting_structure": "a calculated one from the Alexandria database"}, "ground_state": {"method": "r²SCAN", "program": "dft", "energy_above_hull_meV_per_atom": 0, "magnetic_order": "none"}, "notes_on_the_results": {"notes": ["Without the coupling, neither edge is a threefold level that lies clear of the other bands, so no split-off energy is given."]}, "run_times": {"this_property": ["r²SCAN+SOC single point with band energies (15 atoms, 36 k-points, with a search for the band edges over many further k-points): 16 s on 16 vCPUs (Intel Xeon)."]}}